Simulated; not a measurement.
{"formula": "CeCuBr6", "space_group": "C2/m", "property": "relaxed structure and formation energy", "method": {"name": "r²SCAN+rVV10", "program": "dft", "known_error": "On crystals of molecules or chains in our tests, it missed measured formation enthalpies by 0.07 eV per atom and volumes by 3% on average. Its competing phases and elements may have used any of our builds. Put on one zero, their energies agreed within 0.13 meV per atom in nine of ten, but about one magnetic run in fifty ended in another state."}, "notes": ["The hull is built from a list of measured and predicted phases of these elements, in the same method. Most of those were relaxed by a learned potential and then loosely by DFT, which in a few left the potential's cell as it was.", "In our tests the cohesive energies of 22 transition metals missed by 0.4 eV per atom on average, and a compound carries its elements' errors in proportion.", "A label such as Br1 counts that element's sites, in the structure's order.", "The formation energy is relative to fcc Ce, fcc Cu and solid Br₂.", "Our list of phases has no other structure of this formula, so none was compared.", "r²SCAN leaves the 4f electron of trivalent Ce at the Fermi level, which can make an insulator a metal. A partly filled 4f shell has several states in r²SCAN, and a calculation can end in one that is up to 0.1 eV per atom above the lowest. r²SCAN binds monovalent Cu in halides too weakly against divalent Cu and the metal, by 0.3 to 0.5 eV for each Cu atom in our tests against measurement. So it makes the real CuCl, CuBr and CuI unstable, and halides with less Cu too stable.", "Its gap is called direct or indirect in the zone of the magnetic cell, which is twice as large as the crystal's primitive cell and folds its bands.", "Without a U, the gap in r²SCAN+rVV10 of a compound with moments on an open d shell can be several times too narrow.", "r²SCAN+rVV10 can choose the wrong magnetic order, or give one to a crystal that really has none."], "caution": "Some of these results are doubtful; see the notes after them.", "values": {"formation_energy_eV_per_atom": -1.19, "energy_above_hull_meV_per_atom": 65, "cohesive_energy_eV_per_atom": 3.36, "band_gap_eV": 0.7, "gap_is_direct": false, "least_direct_gap_eV": 0.73, "density_g_per_cm3": 4.51, "volume_Å3_per_atom": 31.46, "magnetic_order": "antiferromagnetic", "kind_of_order_is_decided_in_this_method": true, "net_moment_μB_per_formula_unit": 0.0, "dimensions_of_bonding": 1, "is_polar": false, "nearest_neighbours_Å": {"Cu–Br": 2.47, "Ce–Br": 2.72}, "neighbours": {"Ce": "6 Br (2 at 2.72 and 4 at 2.82 Å) and 2 Cu at 3.34 Å [CeBr₆ octahedron, angles 78 to 102°]", "Cu": "6 Br (4 at 2.47 and 2 at 2.93 Å) and 2 Ce at 3.34 Å [CuBr₆ octahedron, uneven bonds]", "Br1": "1 Ce at 2.72 Å and 1 Cu at 2.93 Å", "Br2": "1 Cu at 2.47 Å and 1 Ce at 2.82 Å"}, "lowest_mixture_of_other_formulas": [{"formula": "CeBr4", "space_group": "I4_1/a", "share_of_atoms": 0.625, "formation_energy_eV_per_atom": -1.754, "structure_is_by_analogy": true}, {"formula": "CuBr2", "space_group": "C2/m", "share_of_atoms": 0.375, "formation_energy_eV_per_atom": -0.422, "structure_is_from": "the Materials Project"}], "energy_above_that_mixture_meV_per_atom": 65}, "structure": {"cell": {"a": 6.784, "b": 11.154, "c": 6.672, "beta": 94.42}, "sites": [["Ce", "2a", 0, 0, 0], ["Cu", "2c", 0, 0, 0.5], ["Br", "4i", 0.3362, 0, 0.2504], ["Br", "8j", 0.1501, 0.159, 0.7206]], "relaxed_in": "r²SCAN+rVV10", "before_relaxation": {"source": "a calculated one from the Alexandria database", "space_group": "C2/m", "cell": {"a": 7.524, "b": 12.035, "c": 6.832, "beta": 93.85}, "sites": [["Ce", "2a", 0, 0, 0], ["Cu", "2c", 0, 0, 0.5], ["Br", "4i", 0.3111, 0, 0.2292], ["Br", "8j", 0.1316, 0.1477, 0.7175]]}}, "notes_on_the_results": {"notes": ["DFT reaches this structure both by itself and after a learned potential has taken the relaxation's first steps. No distortion of lower symmetry was looked for, except any that an order of spins or orbitals brings, so the crystal may be unstable against one.", "Through its 6 Br, Ce shares faces with 2 Cu. Through its 6 Br, Cu shares faces with 2 Ce.", "The strongest bonds, judged by their lengths, form chains, and the shortest contact between those is Br–Br at 3.81 Å.", "Its Ce comes out tetravalent, with no moment, which is doubtful in a compound without N, O, F or Cl: in our tests Ce was trivalent in all 30 such compounds that had a gap and a measured structure, though most of their formulas ask for that. So the real crystal, if it exists, may have moments on Ce, and then a narrower gap or none, whatever the method's usual error."]}, "run_times": {"relaxation_and_ground_state": ["The learned potential PET-MAD, first guess at the structure, which DFT may not use (8 atoms): 15 s on 4 vCPUs (AMD EPYC).", "r²SCAN+rVV10 single point, 6 runs (8 atoms): from 6 s (60 k-points, light settings) to 15 s (4×4×4 k-mesh, spin-polarised, light settings) on 4 vCPUs, summing to 69 s.", "r²SCAN+rVV10 single point, 10 runs (spin-polarised): from 6 s (16 atoms, 32 k-points, light settings) to 20 s (8 atoms, 192 k-points) on 16 vCPUs, summing to 2.1 min.", "r²SCAN+rVV10 relaxation, 5 runs (spin-polarised): from 8 s (8 atoms, 36 k-points, 2 steps) to 37 s (16 atoms, 90 k-points, 2 steps) on 16 vCPUs, summing to 93 s.", "r²SCAN+rVV10 single point with band energies, 3 runs (16 atoms, 90 k-points, spin-polarised): from 37 s (bands at 15 k-points) to 70 s (bands at 156 k-points) on 16 vCPUs, summing to 2.4 min.", "Together these used 1.7 vCPU-hours."]}}